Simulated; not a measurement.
{"material": "amorphous SiO₂/largely crystalline HfO₂ with an oxide layer of 75% Ra and 25% Y", "family": "dipole layers between amorphous silica and largely crystalline hafnia", "design": {"dopant": "Ra", "codopant": "Y", "share": 25}, "added_cations_1e14_per_cm2": {"Ra": 5.44, "Y": 1.81}, "method": "Learned potentials made this structure. NEP89 quenched the two films, and PET-MAD relaxed them, and then, with every mass set to 25 u, melted the middle of the stack at 5000 K, held it at 3200 K for 4.5 ps, cooled it to 1400 K in 9 ps and then to 100 K, and relaxed it. r²SCAN at 500 eV (PAW, Γ point, dipole correction) then relaxed it for up to 12 steps, towards 0.12 eV/Å. Atoms tagged 0 stayed where the potentials put them, and those tagged 2 moved as one body. The undoped stacks' and crystalline oxides' values were calculated beforehand in the DFT code, with the same PAW files. A threshold shift is the vacuum step of a blank, which is the same stack with a layer of HfO₂, less this stack's.", "check_against_measurements": "This method missed its check: for six elements, differences between mean shifts were 0.32 V off, where 0.25 was allowed and predicting no change gives 0.44. That supports a large change's direction, and not its size. The other quantities are unchecked. No measured shift was compared for Ra. Measured with Y alone, in other stacks: −0.14 V for 0.1 nm of its oxide, and −0.22 V for 0.7 nm (Zheng et al., IEEE Transactions on Electron Devices, 2022).", "limits": "There is no silicon channel, gate metal or fixed charge, and the layer was put at the interface by hand. The potentials have no explicit long-range electrostatics. PET-MAD's energies favour large dipoles more than r²SCAN's do, so it probably exaggerates differences between layers. The slab's free faces can set its gap. The melt's height is fixed by an assumed volume for each oxide, which the added thickness mostly repeats.", "note": "This is one small glass. Its step scatters from glass to glass by 0.6 to 1.2 V, depending on the layer, so only the mean of many is a prediction. A state's shares are as the DFT code divides it among the atoms, and another division would give other shares.", "zero_of_the_shifts": "The blank only adds HfO₂ to HfO₂, which should shift nothing, yet its vacuum step lies 0.26 ± 0.05 V from that of the stack with no layer, for an unknown cause. So the zero of these shifts is unsure by about that much, and those from the blank were mostly more negative than the measured ones.", "threshold_shift_of_all_cells_V": {"mean": -0.952, "standard_error": 0.089, "cells": 128, "mean_from_the_stack_with_no_layer": -0.687}, "r2SCAN": {"vacuum_step_hafnia_less_silica_eV": -1.299, "slab_gap_eV": 3.506, "highest_filled_state_shares": {"O": 0.92, "Si": 0.0, "Hf": 0.03, "Ra": 0.04, "Y": 0.0}, "lowest_empty_state_shares": {"O": 0.48, "Si": 0.01, "Hf": 0.03, "Ra": 0.41, "Y": 0.07}, "threshold_shift_V": -0.346, "largest_force_left_eV_per_angstrom": 0.161, "dopants": {"Ra": {"effective_coordination_number": 5.35, "oxygen_bond_angstrom": 2.732, "share_of_its_oxygens_on_Si": 0.32, "share_of_its_oxygens_on_Hf": 0.77}, "Y": {"effective_coordination_number": 4.95, "oxygen_bond_angstrom": 2.24, "share_of_its_oxygens_on_Si": 0.64, "share_of_its_oxygens_on_Hf": 0.36}}, "Si_O_Si_bridges": 43, "oxygens_on_one_Si": 10, "O_O_bonds": 0}, "structure_from_the_learned_potentials": {"cell_angstrom": [10.5, 10.5, 30.0], "elements": "O Si Si O O Si Si O O Si O O Si O O O O O Si O O O O O O O O O Si O O Si O O O Si Si O O O Si O O O Si O O Si O O Si Si Si O Si O O O O Si O O Si Si Si O Si Si O O O O O O Hf O Hf Hf O O O O Hf Hf O Hf O O O O O O Hf Hf O O Hf Hf O O Hf O O Hf Hf O O O O Hf Hf O O Hf O O Hf O O O O O Hf O O Hf O Hf O Hf O O O O Hf O O O Hf O O O O Hf Ra Y O O O O Ra O Ra O Y Ra O Ra O O Ra", "tags": "01110100000101101000111101010101000000001111011110100011100101011101100111221122212122111222121122112212222111121121112212121211122222121122112111111111111111111", "positions_angstrom": [[0.079, 10.281, 7.795], [1.771, 1.03, 13.299], [8.518, 5.015, 10.839], [0.97, 3.538, 9.969], [1.404, 2.57, 7.592], [6.911, 3.049, 9.253], [5.028, 10.358, 7.16], [2.867, 2.865, 5.481], [10.083, 4.404, 7.815], [9.795, 4.608, 6.204], [2.537, 8.238, 8.564], [5.465, 10.059, 11.49], [1.362, 2.436, 5.97], [8.657, 6.396, 9.959], [3.958, 5.605, 9.854], [9.0, 10.304, 5.636], [7.338, 5.245, 11.954], [5.268, 10.115, 8.739], [1.043, 3.939, 8.391], [8.203, 4.44, 5.852], [8.571, 9.134, 9.281], [8.258, 3.668, 9.931], [7.499, 8.134, 11.538], [0.515, 9.085, 10.184], [4.459, 1.349, 6.856], [9.197, 9.955, 12.212], [0.972, 0.906, 5.58], [9.748, 7.504, 12.771], [0.024, 10.211, 6.158], [6.357, 1.654, 9.936], [4.045, 9.175, 6.627], [3.751, 10.221, 11.844], [6.815, 3.069, 7.636], [0.403, 8.743, 5.637], [2.076, 5.134, 7.997], [9.358, 0.05, 8.848], [3.682, 5.298, 8.218], [0.218, 3.483, 5.443], [10.279, 6.094, 5.754], [7.656, 1.917, 5.517], [6.101, 5.263, 13.002], [3.417, 3.131, 10.547], [1.165, 0.061, 12.157], [1.655, 2.505, 12.549], [0.621, 7.326, 6.377], [5.833, 4.102, 9.783], [3.372, 0.568, 13.199], [5.259, 0.481, 10.091], [6.34, 7.569, 9.396], [2.228, 7.192, 6.166], [10.44, 10.199, 11.205], [4.264, 2.882, 6.328], [7.805, 0.562, 6.382], [8.265, 0.832, 7.927], [8.534, 8.575, 12.739], [3.668, 0.674, 10.496], [9.822, 4.818, 11.778], [6.435, 10.212, 6.377], [4.238, 3.925, 7.585], [4.528, 4.275, 10.656], [4.31, 6.599, 7.465], [1.218, 6.707, 10.367], [3.308, 7.849, 7.175], [1.97, 3.446, 11.238], [1.103, 7.855, 9.269], [9.864, 0.832, 10.164], [7.058, 3.302, 6.065], [7.815, 7.822, 9.906], [4.924, 4.372, 12.222], [5.545, 3.432, 5.448], [0.199, 7.421, 7.961], [7.901, 8.625, 14.201], [1.8, 7.293, 20.1], [1.856, 3.918, 20.297], [4.351, 3.822, 23.031], [0.469, 3.824, 24.505], [5.785, 9.241, 20.368], [0.668, 5.565, 20.502], [5.767, 5.576, 22.548], [3.237, 5.571, 22.743], [2.911, 0.32, 24.554], [4.814, 5.162, 18.681], [7.015, 2.07, 24.131], [8.611, 3.869, 19.196], [8.488, 5.572, 22.743], [7.016, 9.07, 24.132], [4.472, 0.862, 16.497], [2.672, 4.404, 17.239], [10.131, 5.543, 18.816], [8.16, 7.32, 24.555], [5.72, 3.824, 24.503], [5.764, 2.074, 22.546], [3.385, 3.673, 18.981], [1.766, 9.069, 24.133], [10.158, 9.199, 18.874], [9.962, 2.092, 19.003], [1.766, 5.57, 24.134], [4.352, 7.322, 23.032], [8.572, 3.953, 17.169], [9.789, 7.329, 20.84], [1.766, 2.071, 24.131], [0.47, 0.324, 24.505], [2.05, 9.679, 17.337], [9.603, 3.821, 23.031], [9.602, 7.323, 23.032], [0.469, 7.326, 24.507], [0.515, 2.075, 22.548], [4.654, 0.351, 20.924], [9.354, 7.645, 16.945], [8.898, 7.346, 18.897], [5.853, 5.436, 20.388], [3.238, 9.07, 22.743], [2.13, 2.0, 18.584], [0.659, 6.187, 12.209], [8.161, 0.32, 24.554], [9.922, 0.325, 20.884], [8.611, 0.358, 19.192], [7.149, 0.315, 20.622], [2.91, 7.318, 24.556], [3.237, 2.073, 22.742], [8.758, 0.204, 17.107], [8.488, 9.072, 22.743], [3.471, 0.419, 18.085], [2.912, 3.82, 24.557], [3.303, 8.706, 11.793], [9.601, 0.322, 23.03], [4.698, 9.359, 18.623], [5.98, 2.019, 20.448], [7.088, 3.786, 20.588], [4.351, 0.322, 23.03], [5.719, 0.326, 24.504], [0.517, 5.576, 22.549], [8.488, 2.072, 22.741], [5.719, 7.325, 24.507], [0.823, 9.069, 20.513], [0.516, 9.075, 22.547], [1.11, 0.989, 14.742], [7.531, 5.883, 19.242], [7.016, 5.57, 24.133], [5.766, 9.074, 22.548], [5.049, 7.329, 20.761], [9.85, 3.917, 20.903], [8.162, 3.82, 24.556], [0.906, 1.91, 20.39], [6.444, 9.618, 16.046], [10.476, 9.512, 16.661], [7.419, 2.047, 18.842], [1.013, 5.887, 14.215], [4.704, 2.138, 18.846], [6.409, 4.626, 14.434], [0.501, 2.842, 16.639], [4.548, 3.811, 20.885], [3.14, 7.19, 17.934], [5.41, 6.712, 13.099], [5.114, 7.681, 11.149], [6.17, 3.167, 16.66], [2.204, 4.846, 12.0], [3.1, 4.585, 14.429], [1.949, 0.153, 20.303], [7.487, 8.833, 19.12], [8.918, 5.976, 15.022]]}, "structure_after_r2SCAN": {"cell_angstrom": [10.5, 10.5, 30.0], "elements": "O Si Si O O Si Si O O Si O O Si O O O O O Si O O O O O O O O O Si O O Si O O O Si Si O O O Si O O O Si O O Si O O Si Si Si O Si O O O O Si O O Si Si Si O Si Si O O O O O O Hf O Hf Hf O O O O Hf Hf O Hf O O O O O O Hf Hf O O Hf Hf O O Hf O O Hf Hf O O O O Hf Hf O O Hf O O Hf O O O O O Hf O O Hf O Hf O Hf O O O O Hf O O O Hf O O O O Hf Ra Y O O O O Ra O Ra O Y Ra O Ra O O Ra", "tags": "01110100000101101000111101010101000000001111011110100011100101011101100111221122212122111222121122112212222111121121112212121211122222121122112111111111111111111", "positions_angstrom": [[0.079, 10.281, 7.795], [1.796, 1.109, 13.227], [8.578, 5.011, 10.717], [1.028, 3.583, 9.962], [1.404, 2.57, 7.592], [6.898, 3.077, 9.241], [5.028, 10.358, 7.16], [2.867, 2.865, 5.481], [10.083, 4.404, 7.815], [9.795, 4.608, 6.204], [2.537, 8.238, 8.564], [5.442, 10.123, 11.43], [1.362, 2.436, 5.97], [8.722, 6.383, 9.828], [3.972, 5.625, 9.848], [9.0, 10.304, 5.636], [7.396, 5.295, 11.778], [5.268, 10.115, 8.739], [1.043, 3.939, 8.391], [8.203, 4.44, 5.852], [8.617, 9.112, 9.188], [8.281, 3.644, 9.857], [7.411, 8.163, 11.298], [0.535, 9.115, 10.175], [4.459, 1.349, 6.856], [9.115, 9.968, 12.104], [0.972, 0.906, 5.58], [9.591, 7.503, 12.575], [0.024, 10.211, 6.158], [6.319, 1.694, 9.909], [4.045, 9.175, 6.627], [3.746, 10.235, 11.793], [6.815, 3.069, 7.636], [0.403, 8.743, 5.637], [2.076, 5.134, 7.997], [9.358, 0.05, 8.848], [3.682, 5.298, 8.218], [0.218, 3.483, 5.443], [10.279, 6.094, 5.754], [7.656, 1.917, 5.517], [6.199, 5.424, 12.819], [3.461, 3.17, 10.595], [1.09, 0.054, 12.223], [1.61, 2.526, 12.458], [0.621, 7.326, 6.377], [5.84, 4.149, 9.764], [3.365, 0.599, 13.12], [5.211, 0.541, 10.059], [6.416, 7.518, 9.102], [2.228, 7.192, 6.166], [10.425, 10.216, 11.195], [4.264, 2.882, 6.328], [7.805, 0.562, 6.382], [8.265, 0.832, 7.927], [8.381, 8.592, 12.556], [3.61, 0.681, 10.428], [9.848, 4.751, 11.671], [6.435, 10.212, 6.377], [4.238, 3.925, 7.585], [4.567, 4.313, 10.699], [4.31, 6.599, 7.465], [1.23, 6.726, 10.356], [3.308, 7.849, 7.175], [2.008, 3.533, 11.256], [1.094, 7.87, 9.271], [9.877, 0.852, 10.14], [7.058, 3.302, 6.065], [7.843, 7.78, 9.728], [5.035, 4.358, 12.25], [5.545, 3.432, 5.448], [0.199, 7.421, 7.961], [7.658, 8.688, 13.963], [2.388, 8.117, 19.771], [2.48, 4.783, 19.913], [5.0, 4.651, 22.695], [1.118, 4.654, 24.169], [6.369, 10.045, 20.07], [1.276, 6.406, 20.152], [6.416, 6.406, 22.212], [3.886, 6.401, 22.407], [3.56, 1.15, 24.217], [5.348, 6.054, 18.402], [7.664, 2.9, 23.795], [9.179, 4.698, 18.881], [9.138, 6.402, 22.407], [7.665, 9.9, 23.795], [5.018, 1.306, 16.244], [3.226, 5.245, 16.914], [10.68, 6.381, 18.499], [8.81, 8.15, 24.219], [6.369, 4.654, 24.167], [6.413, 2.904, 22.21], [4.0, 4.484, 18.58], [2.415, 9.899, 23.796], [10.66, 10.02, 18.624], [10.555, 2.909, 18.666], [2.415, 6.4, 23.797], [5.002, 8.152, 22.696], [9.128, 4.63, 16.888], [10.399, 8.146, 20.543], [2.415, 2.9, 23.795], [1.119, 1.154, 24.168], [2.542, 10.403, 17.247], [10.252, 4.651, 22.695], [10.251, 8.153, 22.695], [1.118, 8.156, 24.171], [1.164, 2.905, 22.211], [5.245, 1.198, 20.582], [9.738, 8.524, 16.665], [9.473, 8.175, 18.627], [6.428, 6.265, 20.047], [3.887, 9.9, 22.407], [2.723, 2.819, 18.238], [0.565, 6.19, 12.17], [8.81, 1.15, 24.218], [10.547, 1.172, 20.574], [9.206, 1.205, 18.922], [7.73, 1.132, 20.312], [3.56, 8.148, 24.22], [3.886, 2.903, 22.406], [9.218, 1.024, 16.85], [9.137, 9.902, 22.407], [4.01, 1.148, 17.866], [3.561, 4.65, 24.22], [3.305, 8.719, 11.742], [10.25, 1.152, 22.694], [5.241, 10.084, 18.396], [6.556, 2.865, 20.094], [7.678, 4.636, 20.288], [5.0, 1.152, 22.694], [6.368, 1.156, 24.168], [1.166, 6.406, 22.212], [9.137, 2.902, 22.405], [6.368, 8.155, 24.17], [1.45, 9.913, 20.155], [1.165, 9.904, 22.211], [1.211, 1.15, 14.707], [8.089, 6.712, 18.9], [7.665, 6.4, 23.796], [6.415, 9.904, 22.212], [5.631, 8.143, 20.497], [10.485, 4.715, 20.57], [8.811, 4.65, 24.219], [1.511, 2.791, 20.017], [7.056, 9.98, 16.164], [10.992, 10.327, 16.402], [8.02, 2.884, 18.605], [0.911, 6.05, 14.138], [5.332, 2.946, 18.421], [6.528, 5.101, 14.341], [1.009, 3.637, 16.229], [5.155, 4.596, 20.544], [3.756, 7.991, 17.614], [5.376, 6.803, 12.644], [5.06, 7.764, 10.765], [6.941, 3.202, 16.176], [2.225, 4.926, 12.022], [3.465, 5.75, 14.306], [2.558, 1.008, 19.994], [8.008, 9.604, 18.842], [8.966, 6.538, 15.114]]}, "run_times": ["melt and quench of 2 cells with the learned potential PET-MAD, 64 runs (161 atoms): 4,298 to 8,013 s each on 4 vCPUs (AMD EPYC).", "r²SCAN relaxation, 128 runs (161 atoms): 317 to 2,439 s each on 16 vCPUs (AMD EPYC, Intel Xeon).", "HSE06 single point, 4 runs (161 atoms): 705 to 939 s each on 16 vCPUs (AMD EPYC, Intel Xeon)."]}